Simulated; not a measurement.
{"formula": "Ce2OSBr2", "space_group": "Pmc2_1", "property": "relaxed structure and formation energy", "method": {"name": "r²SCAN+rVV10", "program": "dft", "known_error": "On layered crystals in our tests, it missed measured formation enthalpies by 0.08 eV per atom and volumes by 1.9% on average. Its competing phases and elements may have used any of our builds. Put on one zero, their energies agreed within 0.13 meV per atom in nine of ten, but about one magnetic run in fifty ended in another state."}, "notes": ["A learned potential took the relaxation's first steps, and DFT finished it. No distortion of lower symmetry was looked for, except any that an order of spins or orbitals brings, so the crystal may be unstable against one.", "The hull is built from a list of measured and predicted phases of these elements, in the same method. Most of those were relaxed by a learned potential and then loosely by DFT, which in a few left the potential's cell as it was.", "A label such as Ce1 counts that element's sites, in the structure's order.", "Our list of phases has no other structure of this formula, so none was compared.", "r²SCAN leaves the 4f electron of trivalent Ce at the Fermi level, which can make an insulator a metal. A partly filled 4f shell has several states in r²SCAN, and a calculation can end in one that is up to 0.1 eV per atom above the lowest.", "Its gap is called direct or indirect in the zone of the magnetic cell, which is twice as large as the crystal's primitive cell and folds its bands.", "Beside the open 4f shell of trivalent Ce, Eu or Yb, the gap in r²SCAN+rVV10 usually opens at the 4f levels, and was 4 to 8 times too narrow in our tests on five oxides.", "r²SCAN+rVV10 can choose the wrong magnetic order, or give one to a crystal that really has none.", "The moment on Ce is the spin alone, without the orbital moment, which opposes the spin and is usually larger."], "caution": "Some of these results are doubtful; see the notes after them.", "structure": {"cell": {"a": 4.084, "b": 10.575, "c": 7.232}, "sites": [["Ce", "2a", 0, 0.0735, 0], ["Ce", "2b", 0.5, 0.2351, 0.4114], ["O", "2a", 0, 0.1326, 0.3409], ["S", "2b", 0.5, 0.057, 0.6998], ["Br", "2a", 0, 0.401, 0.5875], ["Br", "2b", 0.5, 0.2957, 0.0172]], "relaxed_in": "r²SCAN+rVV10", "before_relaxation": {"source": "a calculated one from the Alexandria database", "space_group": "Pmc2_1", "cell": {"a": 4.031, "b": 11.469, "c": 7.239}, "sites": [["Ce", "2a", 0, 0.0681, 0], ["Ce", "2b", 0.5, 0.2167, 0.4098], ["O", "2a", 0, 0.1272, 0.3392], ["S", "2b", 0.5, 0.0541, 0.7007], ["Br", "2a", 0, 0.3854, 0.549], ["Br", "2b", 0.5, 0.2765, 0.0166]]}}, "values": {"formation_energy_eV_per_atom": -2.691, "energy_above_hull_meV_per_atom": 80, "cohesive_energy_eV_per_atom": 5.62, "band_gap_eV": 0.41, "gap_is_direct": false, "least_direct_gap_eV": 0.42, "density_g_per_cm3": 5.19, "volume_Å3_per_atom": 26.03, "magnetic_order": "antiferromagnetic", "kind_of_order_is_decided_in_this_method": false, "net_moment_μB_per_formula_unit": 0.0, "dimensions_of_bonding": 2, "is_polar": true, "nearest_neighbours_Å": {"Ce–O": 2.37, "Ce–S": 2.81, "Ce–Br": 2.92}, "neighbours": {"Ce1": "2 O at 2.46 and 2.54 Å (132° apart), 4 S (2 at 2.86 and 2 at 2.99 Å) and 2 Br at 3.12 Å", "Ce2": "2 O at 2.37 Å (119° apart), 1 S at 2.81 Å and 3 Br (1 at 2.92 and 2 at 2.98 Å) [1 more S at 3.45 Å]", "O": "4 Ce (2 at 2.37, 1 at 2.46 and 1 at 2.54 Å)", "S": "5 Ce (1 at 2.81, 2 at 2.86 and 2 at 2.99 Å)", "Br1": "2 Ce at 2.98 Å (87° apart)", "Br2": "3 Ce (1 at 2.92 and 2 at 3.12 Å)"}, "shortest_distances_of_other_pairs_Å": {"Ce–Ce": 3.9}, "lowest_mixture_of_other_formulas": [{"formula": "CeOBr", "space_group": "P4/nmm", "share_of_atoms": 0.5, "formation_energy_eV_per_atom": -3.223, "structure_is_from": "the Materials Project"}, {"formula": "CeSBr", "space_group": "Pbca", "share_of_atoms": 0.5, "formation_energy_eV_per_atom": -2.319, "structure_is_from": "the Materials Project"}], "energy_above_that_mixture_meV_per_atom": 80}, "notes_on_the_results": {"notes": ["One compound that might be among its lowest competing phases, Ce₁₀OS₁₄ (from the Materials Project, space group I4_1/acd, with 100 atoms in its primitive cell), went uncalculated, so the energy above the hull may be too low.", "Through its 2 O, 4 S and 2 Br, Ce1 shares faces with 4 Ce, edges with 4 Ce, and corners with 6 Ce. Through its 2 O, 1 S and 3 Br, Ce2 shares edges with 6 Ce, and corners with 2 Ce (Ce–S–Ce 120°).", "The strongest bonds, judged by their lengths, form layers, and the shortest contact between those is Br–Br at 3.84 Å.", "The formation energy is relative to fcc Ce, O₂ molecules, orthorhombic S₈ and solid Br₂.", "The magnetic order is undecided, since the states that were compared may fill their orbitals differently."]}, "run_times": {"relaxation_and_ground_state": ["r²SCAN+rVV10 single point, 7 runs (12 atoms, spin-polarised): from 3.0 min (72 k-points, light settings) to 9.8 min (60 k-points, light settings) on 4 vCPUs, summing to 49 min.", "r²SCAN+rVV10 single point, 20 runs (spin-polarised, light settings): from 94 s (24 atoms, 30 k-points) to 11 min (24 atoms, 36 k-points) on 16 vCPUs, summing to 91 min.", "r²SCAN+rVV10 relaxation, 2 runs (12 atoms, spin-polarised): 9.4 min (270 k-points, 2 steps) and 17 min (120 k-points, 13 steps) on 16 vCPUs (Intel Xeon).", "r²SCAN+rVV10 relaxation, 2 runs (24 atoms, spin-polarised): 12 min (72 k-points, 2 steps) and 17 min (36 k-points, 8 steps) on 32 vCPUs (Intel Xeon).", "r²SCAN+rVV10 single point (12 atoms, 60 k-points, light settings): 9 s on 4 vCPUs (AMD EPYC).", "r²SCAN+rVV10 single point (24 atoms, 36 k-points, spin-polarised, light settings): 66 s on 16 vCPUs (Intel Xeon).", "r²SCAN+rVV10 relaxation, with its SCF unconverged, 2 runs (24 atoms, spin-polarised): 6.7 min (36 k-points) and 9.6 min (72 k-points) on 16 vCPUs (Intel Xeon).", "r²SCAN+rVV10 single point, with its SCF unconverged (12 atoms, 60 k-points, spin-polarised, light settings): 3.3 min on 16 vCPUs (Intel Xeon).", "r²SCAN+rVV10 single point with band energies, 2 runs (24 atoms, 72 k-points, spin-polarised): 20 min (bands at 98 k-points) and 20 min (bands at 20 k-points) on 16 vCPUs (Intel Xeon).", "Together these used 67 vCPU-hours."]}}